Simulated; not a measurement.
{"formula": "Sr3V2S8", "space_group": "R-3m", "property": "electric field gradients and quadrupole couplings", "method": {"name": "r²SCAN", "program": "dft", "known_error": "In our tests on 74 crystals, 83 quadrupole couplings of various elements lay typically 10% from the measured ones, and within 25% four times in five, though small ones can be far off."}, "notes": ["The gradients are for atoms at rest. Vzz is the tensor's principal value of largest size. A coupling is the size of eQVzz/h, for the isotope's tabulated quadrupole moment Q (Stone, IAEA, INDC(NDS)-0833, 2021). A site's number counts its element's sites in the structure's order.", "The remaining notes are on the crystal's structure and ground state.", "The gap in r²SCAN is typically 20 to 30% too narrow, by our tests."], "structure": {"cell": {"a": 6.613, "c": 25.103}, "sites": [["Sr", "3a", 0, 0, 0], ["Sr", "6c", 0, 0, 0.2068], ["V", "6c", 0, 0, 0.4062], ["S", "6c", 0, 0, 0.3218], ["S", "18h", 0.1597, 0.8403, 0.1039]], "relaxed_in": "r²SCAN", "starting_structure": "a calculated one from the Open Quantum Materials Database"}, "values": {"sites": {"Sr1": {"Vzz_1e21_V_per_m2": -6.68, "asymmetry": 0.0, "isotope": "87Sr", "quadrupole_coupling_size_MHz": 49.3, "highest_NQR_line_MHz": 8.21}, "Sr2": {"Vzz_1e21_V_per_m2": -3.96, "asymmetry": 0.0, "isotope": "87Sr", "quadrupole_coupling_size_MHz": 29.2, "highest_NQR_line_MHz": 4.87}, "V": {"Vzz_1e21_V_per_m2": -1.74, "asymmetry": 0.0, "Vzz_axis": "along c (towards a neighbouring S)", "isotope": "51V", "quadrupole_coupling_size_MHz": 2.19, "highest_NQR_line_MHz": 0.47}, "S1": {"Vzz_1e21_V_per_m2": 0.21, "asymmetry": 0.0, "isotope": "33S", "quadrupole_coupling_size_MHz": 0.357, "highest_NQR_line_MHz": 0.179}, "S2": {"Vzz_1e21_V_per_m2": -2.08, "asymmetry": 0.06, "isotope": "33S", "quadrupole_coupling_size_MHz": 3.5, "highest_NQR_line_MHz": 1.75}}}, "ground_state": {"method": "r²SCAN", "program": "dft", "energy_above_hull_meV_per_atom": 51, "magnetic_order": "none"}, "notes_on_the_results": {"notes": ["By Löwdin's projections, V's d orbitals hold 3.71 electrons, and dxy + dx²−y² − (dxz + dyz)/2 − dz² is −0.04, with z along the axis of Vzz. These counts move charge from anions to cations, so they compare only between sites with like neighbours, and to about 0.03 electron. A positive imbalance makes Vzz more positive, but uneven p orbitals, which aren't counted, often outweigh it."]}, "run_times": {"this_property": ["r²SCAN single point with electric field gradients (13 atoms, 196 k-points): 16 s on 4 vCPUs (AMD EPYC).", "r²SCAN single point (13 atoms, 196 k-points): 21 s on 4 vCPUs (AMD EPYC).", "Together these used 2.5 vCPU-minutes."]}}